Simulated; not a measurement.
{"material": "amorphous Mg₃₁Al₃₀Si₂₆B₁₃ oxide", "family": "silicate glasses and oxynitrides", "design": {"base": "Si", "second": "B", "second_percent": 13, "third": "Al", "third_percent": 30, "fourth": "Mg", "fourth_percent": 31, "nitrogen": 0}, "nominal_atomic_percent": {"Al": 12.12, "B": 5.25, "Mg": 12.53, "O": 59.6, "Si": 10.51}, "method": "One cell of this glass, which learned potentials quenched from the melt and DFT then relaxed. One cell's values scatter about the glass's. Springs kept the hot anions from pairing. So fast a quench leaves more disorder than a real glass has, and the composition may really crystallise or unmix. VASP then calculated the cells in r²SCAN+rVV10 at one k-point, without spin. A cell counts as relaxed if no force is over 0.15 eV/Å. A learned potential proposes how the ions follow a strain or a field, and directions in which it slides are pinned. That can leave one cell's modulus a fifth too high. The moduli are Voigt's averages, an upper bound. Neighbours are counted within 1.32 times the cation's usual distance to its three nearest anions, and their means are over the cations. The mean bond length averages each kind of bond's median. The formation energy is from the elements' crystals and molecules, whose runs had their own cutoff and k-meshes, with no correction. The electrons' responses are plain r²SCAN's. The spectrum is of independent electrons on a finer mesh, with the empty bands raised by HSE06's shift. Tauc's line is fitted where α is 30,000 to 200,000 per cm, and no gap is given where it ends well below the cells' lowest transitions. The index is at 633 nm, from ε∞ in a finite field, with that spectrum's dispersion.", "check_against_measurements": {"summary": "Against measurements on dense films and bulk glasses of oxides and oxynitrides, this method's mean error, and its root-mean-square error in a change, were: density 1% low and 5% (45 cases); Young's modulus 18% low and 21% (29 cases); index 1% high and 3% (34 cases); dielectric constant κ 3% low and 37% (76 cases); Tauc gap 13% low and 23% (31 cases, and 1 with no value). Over amorphous materials of all sorts, they were 1% high and 2% for 50 bond lengths, and 1% high and 13% for 53 coordination numbers. No formation energy or thermal conductivity was compared.", "properties": {"density": {"bar": "met", "least_change_taken_as_resolved": "12%"}, "Young's modulus": {"bar": "missed, with an error in a change of 21% (23% among films), against a bar of 11% and 64% for predicting no change", "least_change_taken_as_resolved": "26%"}, "refractive index": {"bar": "missed, with an error in a change of 4.1% among films, against a bar of 3.5% and 19% for predicting no change", "least_change_taken_as_resolved": "7%"}, "dielectric constant κ": {"bar": "missed, with an error in a change of 37% (45% among films), against a bar of 15% and 90% for predicting no change", "least_change_taken_as_resolved": "57%"}, "Tauc gap": {"bar": "missed, with an error in a change of 23%, against a bar of 9% and 39% for predicting no change", "least_change_taken_as_resolved": "26%"}, "mean bond length": {"bar": "missed, with an error in a change of 2.7% among films, against a bar of 2% and 22% for predicting no change", "least_change_taken_as_resolved": "4%"}, "mean coordination number": {"bar": "missed, with an error in a change of 13% (15% among films), against a bar of 10% and 69% for predicting no change", "least_change_taken_as_resolved": "17%"}}}, "atoms_in_the_cell": {"Al": 13, "B": 5, "Mg": 12, "O": 59, "Si": 10}, "density_g_per_cm3": 2.735, "youngs_modulus_gpa": 85.259, "mean_coordination": 4.3, "mean_bond_length_angstrom": 1.81, "formation_energy_ev_per_atom": -3.016, "static_dielectric_constant": 7.353, "refractive_index": 1.591, "tauc_gap_ev": 5.992, "bulk_modulus_gpa": 64.486, "shear_modulus_gpa": 33.314, "electronic_dielectric_constant": 2.497, "hse06_gap_between_levels_at_gamma_ev": 5.757, "failures": [], "structure_from_the_learned_potential": {"cubic_cell_side_angstrom": 10.533, "positions_angstrom": {"Al": [[8.48, 10.209, 8.546], [6.54, 4.156, 5.8], [3.122, 7.045, 4.2], [10.514, 4.01, 3.501], [4.515, 9.028, 3.258], [1.737, 2.104, 9.968], [8.313, 10.446, 1.163], [1.745, 5.105, 9.29], [5.253, 6.198, 1.899], [0.501, 10.174, 10.374], [2.346, 4.774, 1.743], [5.562, 9.533, 8.072], [7.505, 9.517, 3.895]], "B": [[4.134, 3.681, 4.681], [9.518, 6.168, 9.879], [2.085, 5.034, 4.727], [4.076, 1.993, 2.915], [1.305, 8.385, 6.615]], "Mg": [[8.607, 7.221, 2.44], [8.675, 1.921, 5.935], [6.35, 2.452, 8.067], [2.593, 0.115, 5.026], [1.588, 1.455, 2.464], [1.419, 2.962, 6.367], [0.505, 5.884, 6.7], [4.287, 3.516, 0.115], [0.005, 8.719, 4.147], [4.97, 0.693, 0.442], [3.651, 4.894, 7.086], [8.651, 8.152, 6.475]], "O": [[3.232, 1.071, 3.466], [6.979, 1.009, 0.82], [0.521, 7.729, 5.765], [6.735, 5.124, 7.28], [6.966, 5.966, 2.327], [6.047, 2.933, 10.046], [9.408, 0.95, 2.042], [7.883, 9.123, 2.176], [8.338, 1.448, 8.387], [1.693, 4.447, 7.603], [1.047, 0.169, 8.793], [2.31, 5.643, 3.406], [7.258, 9.234, 7.756], [2.778, 1.46, 6.656], [9.694, 9.707, 7.358], [2.677, 6.062, 5.626], [2.305, 3.803, 10.434], [5.823, 9.688, 4.126], [4.139, 4.899, 1.52], [9.188, 10.086, 10.181], [0.106, 7.52, 2.687], [8.448, 0.416, 4.503], [1.297, 3.461, 2.448], [5.389, 7.245, 0.531], [3.351, 1.548, 9.409], [0.681, 4.713, 5.005], [7.52, 4.502, 4.453], [1.289, 0.963, 0.674], [0.109, 5.804, 9.201], [2.991, 8.819, 4.227], [9.58, 6.834, 0.549], [9.092, 6.315, 6.913], [0.924, 8.68, 0.493], [1.792, 7.777, 7.734], [2.76, 3.708, 4.919], [8.629, 3.014, 10.45], [3.27, 8.388, 9.925], [9.288, 4.937, 2.67], [0.048, 1.517, 6.569], [4.589, 7.199, 3.21], [4.374, 9.542, 1.553], [8.936, 3.851, 7.864], [1.517, 9.75, 6.41], [5.512, 9.646, 9.855], [4.204, 2.069, 1.564], [4.458, 3.206, 7.813], [6.935, 2.554, 6.257], [9.803, 2.527, 4.174], [5.16, 0.7, 7.732], [3.295, 6.029, 8.778], [1.61, 6.116, 0.828], [8.56, 8.267, 4.538], [7.141, 3.373, 2.018], [4.864, 4.533, 5.433], [0.562, 0.19, 3.846], [4.426, 8.28, 7.597], [0.286, 2.6, 9.146], [8.265, 5.92, 9.376], [4.711, 2.91, 3.736]], "Si": [[7.707, 4.624, 2.892], [3.253, 7.635, 8.498], [3.854, 1.701, 7.837], [0.481, 0.156, 7.303], [4.642, 8.598, 0.24], [9.259, 2.717, 8.988], [7.211, 2.622, 0.6], [9.679, 1.002, 3.613], [8.217, 5.349, 7.841], [0.547, 7.297, 1.159]]}}, "structure_relaxed_by_dft": {"cubic_cell_side_angstrom": 10.526, "positions_angstrom": {"Al": [[8.469, 10.198, 8.532], [6.539, 4.159, 5.802], [3.118, 7.04, 4.194], [10.518, 4.002, 3.489], [4.501, 9.037, 3.257], [1.743, 2.109, 9.965], [8.291, 10.425, 1.145], [1.737, 5.106, 9.289], [5.257, 6.205, 1.897], [0.5, 10.17, 10.363], [2.353, 4.772, 1.741], [5.555, 9.528, 8.059], [7.495, 9.506, 3.89]], "B": [[4.136, 3.671, 4.688], [9.505, 6.157, 9.892], [2.087, 5.024, 4.73], [4.088, 1.985, 2.912], [1.301, 8.374, 6.616]], "Mg": [[8.608, 7.222, 2.47], [8.665, 1.922, 5.903], [6.354, 2.451, 8.063], [2.597, 0.12, 5.027], [1.608, 1.441, 2.455], [1.408, 2.962, 6.371], [0.487, 5.873, 6.691], [4.302, 3.541, 0.108], [0.022, 8.715, 4.162], [4.945, 0.707, 0.414], [3.652, 4.898, 7.093], [8.625, 8.15, 6.468]], "O": [[3.249, 1.05, 3.462], [6.964, 1.005, 0.805], [0.524, 7.705, 5.768], [6.72, 5.123, 7.284], [6.964, 5.964, 2.33], [6.059, 2.947, 10.033], [9.388, 0.933, 2.025], [7.867, 9.111, 2.172], [8.336, 1.444, 8.381], [1.693, 4.453, 7.597], [1.047, 0.158, 8.78], [2.31, 5.634, 3.404], [7.249, 9.226, 7.736], [2.764, 1.459, 6.659], [9.682, 9.694, 7.345], [2.683, 6.057, 5.625], [2.31, 3.804, 10.425], [5.814, 9.679, 4.134], [4.142, 4.908, 1.516], [9.18, 10.07, 10.163], [0.113, 7.523, 2.7], [8.443, 0.409, 4.494], [1.312, 3.449, 2.442], [5.396, 7.248, 0.527], [3.355, 1.541, 9.408], [0.678, 4.698, 5.005], [7.518, 4.507, 4.455], [1.295, 0.962, 0.668], [0.102, 5.797, 9.206], [2.979, 8.814, 4.227], [9.57, 6.831, 0.568], [9.077, 6.326, 6.934], [0.921, 8.676, 0.491], [1.784, 7.789, 7.75], [2.758, 3.695, 4.92], [8.646, 2.997, 10.451], [3.264, 8.394, 9.932], [9.292, 4.941, 2.672], [0.036, 1.517, 6.55], [4.58, 7.206, 3.201], [4.376, 9.547, 1.554], [8.925, 3.854, 7.869], [1.505, 9.742, 6.388], [5.506, 9.651, 9.839], [4.205, 2.08, 1.557], [4.456, 3.208, 7.812], [6.934, 2.558, 6.255], [9.785, 2.527, 4.151], [5.159, 0.702, 7.722], [3.287, 6.028, 8.784], [1.606, 6.11, 0.83], [8.558, 8.258, 4.529], [7.151, 3.364, 2.021], [4.862, 4.532, 5.44], [0.565, 0.197, 3.833], [4.416, 8.276, 7.592], [0.303, 2.595, 9.12], [8.245, 5.905, 9.395], [4.719, 2.898, 3.746]], "Si": [[7.711, 4.622, 2.89], [3.245, 7.635, 8.505], [3.853, 1.7, 7.832], [0.476, 0.154, 7.289], [4.646, 8.603, 0.241], [9.264, 2.708, 8.98], [7.219, 2.617, 0.598], [9.669, 0.999, 3.595], [8.199, 5.35, 7.855], [0.547, 7.296, 1.169]]}}, "run_times": ["melt and quench on the learned potential PET-MAD-S 1.6 (with VASP's single points, to correct its pressure), 6 runs (97 to 104 atoms): 5,307 to 8,436 s each on 4 vCPUs (AMD EPYC, Intel Xeon).", "r²SCAN+rVV10 relaxation in VASP, 6 runs (97 to 104 atoms): 204 to 555 s each on 16 vCPUs (AMD EPYC, Intel Xeon).", "r²SCAN response to a field in VASP, 4 runs (97 to 104 atoms): 877 to 1,299 s each on 16 vCPUs (AMD EPYC).", "r²SCAN+rVV10 force constants in VASP, 4 runs (97 to 104 atoms): 390 to 563 s each on 16 vCPUs (AMD EPYC, Intel Xeon).", "r²SCAN+rVV10 elastic constants in VASP, 6 runs (97 to 104 atoms): 595 to 1,580 s each on 16 vCPUs (AMD EPYC, Intel Xeon).", "HSE06 levels in VASP, 4 runs (97 to 104 atoms): 91 to 137 s each on 16 vCPUs (AMD EPYC).", "r²SCAN optical spectrum in VASP, 4 runs (97 to 104 atoms): 376 to 820 s each on 16 vCPUs (AMD EPYC, Intel Xeon)."]}